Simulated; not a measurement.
{"formula": "Ti3NSe", "space_group": "Cmcm", "property": "orbital make-up of the electronic states", "method": {"name": "r²SCAN, with Löwdin's projections of the states", "program": "our DFT code", "known_error": "In our tests on 61 crystals, our DFT code and VASP agreed within 0.05 eV on a centre and 1 point on a share nine times in ten, but another choice of orbitals often changes a share by 10 to 60% of itself, and typically moves a centre by 0.1 eV, or by 0.3 for an early metal's d and 0.7 for a metal's p."}, "notes": ["Our DFT code projects the states on free atoms' orbitals, made orthogonal by Löwdin's method, and our own script averages over energy, so counts and shares are approximate.", "A shell's centre is the mean energy of the middle 80% of its filled states, over all its element's atoms, and its marks are the means around their 10% and 90% points. Its count includes its share of the bonds, so a formally empty shell has one too.", "What a shell has below the lowest energy that is counted, as in the 2s bands of N, O and F, is left out, so its count can be short.", "Energies are from the Fermi level, and states are counted down to −12 eV. A shell may have gaps between its marks, so its centre is a mean and needn't be a level. Weight in a distant band can pull a mark far out, and the centre too.", "Densities of states are of both spins, and are converged to about 5%, except beside narrow peaks and in dips. Those at the Fermi level are averaged over about 0.1 eV, so beside a steep edge they take in its tail.", "The rest of the states lies in shells that aren't named, such as most elements' outer s, or in no orbital, as between the atoms. Most metals' empty p shells aren't projected on, so their neighbours' counts and shares take in part of that weight.", "These states are calculated without spin–orbit coupling, which would split Se 4p."], "structure": {"cell": {"a": 3.248, "b": 10.576, "c": 7.805}, "sites": [["Ti", "4c", 0, 0.0509, 0.25], ["Ti", "8f", 0, 0.3739, 0.056], ["N", "4a", 0, 0, 0], ["Se", "4c", 0, 0.7397, 0.25]], "relaxed_in": "r²SCAN", "starting_structure": "a calculated one from the Alexandria database"}, "values": {"filled_shells": {"Ti 3d": {"electrons_per_atom": 2.9, "centre_eV": -2.35, "lower_mark_eV": -6.1, "upper_mark_eV": -0.3}, "N 2p": {"electrons_per_atom": 4.2, "centre_eV": -5.44, "lower_mark_eV": -6.8, "upper_mark_eV": -4.5}, "Se 4p": {"electrons_per_atom": 4.5, "centre_eV": -6.03, "lower_mark_eV": -7.5, "upper_mark_eV": -4.0}}, "states_at_the_fermi_level_per_eV_per_atom": 0.71, "mean_states_per_eV_per_atom_in_ranges_from_the_fermi_level": {"−1.5 to 0 eV": 0.55, "−0.3 to 0 eV": 0.64, "0 to 0.3 eV": 0.6, "0 to 1.5 eV": 0.83}, "shares_at_the_fermi_level_percent": {"Ti 3d": 90, "Se 4p": 3, "N 2p": 2, "the rest": 5}, "states_at_the_fermi_level_per_eV_per_atom_of_its_element": {"Ti 3d": 1.06, "N 2p": 0.066, "Se 4p": 0.09}}, "ground_state": {"method": "r²SCAN", "program": "our DFT code", "energy_above_hull_meV_per_atom": 45, "magnetic_order": "none"}, "notes_on_the_results": {"notes": ["Within 1.5 eV of the Fermi level the density of states, per eV and atom and averaged over about 0.1 eV, is highest (1.09) at the upper end of that range. Within 1.5 eV of the Fermi level it is lowest (0.33) at −0.40 eV."]}, "run_times": {"this_property": ["Our DFT code, r²SCAN single point with density of states (10 atoms, 605 k-points, 3,969-point k-mesh for the density of states): 35 s on 16 vCPUs (AMD EPYC)."]}}